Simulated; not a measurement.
{"formula": "SrSF", "space_group": "C2/m", "property": "spin–orbit splittings at the band edges", "method": {"name": "r²SCAN with spin–orbit coupling", "program": "dft", "known_error": "In our tests on 11 semiconductors with no atom heavier than tellurium, r²SCAN's split-off energies were typically 5% under the measured ones (in Carrier and Wei, arXiv:cond-mat/0403409), while its gaps are usually too narrow, and its spin splittings have had only one test against measurement (Sakano et al., arXiv:1205.3005)."}, "notes": ["The bands, and so the gap, were made self-consistent with spin–orbit coupling, with no atom moved.", "The crystal has an inversion, which with time reversal keeps every level twofold, so no band's spins are split.", "Coordinates of k are in the reciprocal axes of the conventional cell.", "The remaining notes are on the crystal's structure and ground state.", "The gap in r²SCAN is typically 20 to 30% too narrow, by our tests."], "values": {"r²SCAN_gap_without_the_coupling_eV": 3.01, "r²SCAN_gap_with_the_coupling_eV": 3.01, "valence_top_at": "near k = (0.33, 0, 0.29)", "conduction_bottom_at": "near k = (0.69, 0.01, −0.42)", "valence_spin_splitting_meV": 0, "valence_spin_splitting_coefficient_α_eV_Å": 0, "conduction_spin_splitting_meV": 0, "conduction_spin_splitting_coefficient_α_eV_Å": 0}, "structure": {"cell": {"a": 5.753, "b": 5.816, "c": 7.223, "beta": 103.77}, "sites": [["Sr", "4i", 0.2017, 0, 0.7971], ["S", "4i", 0.3629, 0, 0.3747], ["F", "4g", 0, 0.2409, 0]], "relaxed_in": "r²SCAN", "starting_structure": "a guess, made by putting other elements into another crystal's structure, and relaxing or resizing it with learned potentials"}, "ground_state": {"method": "r²SCAN", "program": "dft", "energy_above_hull_meV_per_atom": 14, "magnetic_order": "none"}, "notes_on_the_results": {"notes": ["Without the coupling, neither edge is a threefold level that lies clear of the other bands, so no split-off energy is given."]}, "run_times": {"this_property": ["r²SCAN+SOC single point with band energies (6 atoms, 96 k-points, with a search for the band edges over many further k-points): 7 s on 16 vCPUs (AMD EPYC)."]}}